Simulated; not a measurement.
{"formula": "Ba3O2Br2", "space_group": "C2/m", "property": "orbital make-up of the electronic states", "method": {"name": "r²SCAN+rVV10, with Löwdin's projections of the states", "program": "our DFT code", "known_error": "In our tests on 61 crystals, our DFT code and VASP agreed within 0.05 eV on a centre and 1 point on a share nine times in ten, but another choice of orbitals often changes a share by 10 to 60% of itself, and typically moves a centre by 0.1 eV, or by 0.3 for an early metal's d and 0.7 for a metal's p."}, "notes": ["Our DFT code projects the states on free atoms' orbitals, made orthogonal by Löwdin's method, and our own script averages over energy, so counts and shares are approximate.", "A shell's centre is the mean energy of the middle 80% of its filled states, over all its element's atoms, and its marks are the means around their 10% and 90% points. Its count includes its share of the bonds, so a formally empty shell has one too.", "What a shell has below the lowest energy that is counted, as in the 2s bands of N, O and F, is left out, so its count can be short.", "Energies are from the valence-band top, and states are counted down to −12 eV, or −17 for Ba 5p. A shell may have gaps between its marks, so its centre is a mean and needn't be a level. Weight in a distant band can pull a mark far out, and the centre too.", "The shares of the highest filled and the lowest empty state are means over any states that are degenerate with them. Those within 0.3 eV can differ, since a flatter band nearby can outweigh that state.", "The rest of the states lies in shells that aren't named, such as most elements' outer s, or in no orbital, as between the atoms. Most metals' empty p shells aren't projected on, so their neighbours' counts and shares take in part of that weight.", "The empty d shell of Ba is projected on for the shares, and not for the counts.", "The d shell of Ba is wide enough to take in part of the neighbours' states, so its weight in the filled states can be too high.", "These states are calculated without spin–orbit coupling, which would split Ba 5p and Br 4p.", "The remaining notes are on the crystal's structure and ground state.", "The gap in r²SCAN+rVV10 is typically 20 to 30% too narrow, by our tests."], "structure": {"cell": {"a": 14.256, "b": 4.216, "c": 8.317, "beta": 124.09}, "sites": [["Ba", "2a", 0, 0, 0], ["Ba", "4i", 0.1902, 0, 0.7673], ["O", "4i", 0.1957, 0, 0.0761], ["Br", "4i", 0.4339, 0, 0.6491]], "relaxed_in": "r²SCAN+rVV10", "starting_structure": "a calculated one from the Alexandria database"}, "values": {"filled_shells": {"Ba 5p": {"electrons_per_atom": 6.0, "centre_eV": -11.25, "lower_mark_eV": -12.0, "upper_mark_eV": -10.3}, "O 2p": {"electrons_per_atom": 5.5, "centre_eV": -0.86, "lower_mark_eV": -2.2, "upper_mark_eV": -0.3}, "Br 4p": {"electrons_per_atom": 5.8, "centre_eV": -2.85, "lower_mark_eV": -3.4, "upper_mark_eV": -2.4}}, "shares_within_0.3_eV_of_the_valence_band_top_percent": {"O 2p": 84, "Ba 5d": 7, "Br 4p": 1, "the rest": 8}, "shares_within_0.3_eV_of_the_conduction_band_bottom_percent": {"Ba 5d": 80, "Br 4p": 5, "O 2p": 1, "the rest": 13}, "shares_of_the_highest_filled_state_percent": {"O 2p": 87, "Ba 5d": 4, "the rest": 9}, "shares_of_the_lowest_empty_state_percent": {"Ba 5d": 88, "Br 4p": 5, "O 2p": 2, "the rest": 6}}, "ground_state": {"method": "r²SCAN+rVV10", "program": "our DFT code", "energy_above_hull_meV_per_atom": 34, "magnetic_order": "none"}, "notes_on_the_results": {"notes": ["The highest energy at which Ba 5p holds most of the states is −10.19 eV, and the next band begins 6.60 eV above that."]}, "run_times": {"this_property": ["Our DFT code, r²SCAN+rVV10 single point with density of states, 2 runs (7 atoms, 7×7×7 k-mesh, 15×15×15 k-mesh for the density of states): 55 to 79 s each on 16 vCPUs (Intel Xeon).", "Of these, the runs added for the analysis of the shells (methods run: r²SCAN+rVV10) used 15 vCPU-minutes.", "Of these, the runs added for the analysis of the band edges (methods run: r²SCAN+rVV10) used 21 vCPU-minutes.", "A calculation may also rest on runs that weren't added for it."]}}